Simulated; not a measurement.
{"formula": "LaMg6In2", "space_group": "P4/mmm", "property": "relaxed structure and formation energy", "method": {"name": "r²SCAN", "program": "dft", "known_error": "On alloys and other crystals with few anions or none in our tests, it missed measured formation enthalpies by 0.05 eV per atom and volumes by 1.5% on average. Its competing phases and elements may have used any of our builds. Put on one zero, their energies agreed within 0.13 meV per atom in nine of ten, but about one magnetic run in fifty ended in another state."}, "notes": ["A learned potential took the relaxation's first steps, and DFT finished it. No distortion of lower symmetry was looked for, except any that an order of spins or orbitals brings, so the crystal may be unstable against one.", "The hull is built from a list of measured and predicted phases of these elements, in the same method. Most of those were relaxed by a learned potential and then loosely by DFT, which in a few left the potential's cell as it was.", "The states at the Fermi level are averaged over about 0.1 eV.", "A label such as Mg1 counts that element's sites, in the structure's order.", "The formation energy is relative to double hcp La, hcp Mg and tetragonal In.", "Our list of phases has no other structure of this formula, so none was compared."], "structure": {"cell": {"a": 4.606, "c": 10.585}, "sites": [["La", "1a", 0, 0, 0], ["Mg", "1b", 0, 0, 0.5], ["Mg", "1d", 0.5, 0.5, 0.5], ["Mg", "4i", 0, 0.5, 0.294], ["In", "2h", 0.5, 0.5, 0.131]], "relaxed_in": "r²SCAN", "before_relaxation": {"source": "a calculated one from the Alexandria database", "space_group": "P4/mmm", "cell": {"a": 4.643, "c": 10.509}, "sites": [["La", "1a", 0, 0, 0], ["Mg", "1b", 0, 0, 0.5], ["Mg", "1d", 0.5, 0.5, 0.5], ["Mg", "4i", 0, 0.5, 0.2956], ["In", "2h", 0.5, 0.5, 0.1323]]}}, "values": {"formation_energy_eV_per_atom": -0.238, "energy_above_hull_meV_per_atom": 17, "cohesive_energy_eV_per_atom": 2.35, "band_gap_eV": 0.0, "states_at_fermi_level_per_eV_per_atom": 0.36, "unenhanced_sommerfeld_coefficient_mJ_per_K2_per_mol_of_atoms": 0.85, "density_g_per_cm3": 3.8, "volume_Å3_per_atom": 24.95, "magnetic_order": "none", "dimensions_of_bonding": 3, "is_polar": false, "nearest_neighbours_Å": {"In–In": 2.77, "Mg–In": 2.88, "Mg–Mg": 3.17, "La–In": 3.54}, "neighbours": {"La": "8 In at 3.54 Å and 8 Mg at 3.87 Å", "Mg1": "12 Mg (8 at 3.17 and 4 at 3.26 Å) [cuboctahedron]", "Mg2": "12 Mg (8 at 3.17 and 4 at 3.26 Å) [cuboctahedron]", "Mg3": "2 In at 2.88 Å (106° apart), 8 Mg (4 at 3.17 and 4 at 3.26 Å) and 2 La at 3.87 Å", "In": "1 In at 2.77 Å, 4 Mg at 2.88 Å and 4 La at 3.54 Å"}, "lowest_mixture_of_other_formulas": [{"formula": "LaMg2In2", "space_group": "I4/mmm", "share_of_atoms": 0.556, "formation_energy_eV_per_atom": -0.46, "structure_is_from": "OQMD"}, {"formula": "Mg", "share_of_atoms": 0.444}], "energy_above_that_mixture_meV_per_atom": 17}, "notes_on_the_results": {"notes": ["The relaxed crystal is itself among the listed phases, one from Alexandria.", "No lower state came from starting with parallel or opposed spins."]}, "run_times": {"relaxation_and_ground_state": ["The learned potential PET-MAD, first guess at the structure, which DFT may not use (9 atoms): 16 s on 4 vCPUs (AMD EPYC).", "r²SCAN single point, 7 runs: from 9 s (9 atoms, 75 k-points, spin-polarised) to 20 s (18 atoms, 72 k-points, spin-polarised, light settings) on 4 vCPUs (AMD EPYC), summing to 97 s.", "r²SCAN single point (18 atoms, 72 k-points, spin-polarised, light settings): 10 s on 16 vCPUs (AMD EPYC).", "r²SCAN relaxation (9 atoms, 192 k-points, 5 steps): 25 s on 4 vCPUs (AMD EPYC).", "r²SCAN single point with band energies (9 atoms, 196 k-points, bands at 121 k-points): 8 s on 16 vCPUs (AMD EPYC).", "Together these used 14 vCPU-minutes."]}}